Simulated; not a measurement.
{"formula": "Ir3Zn7", "space_group": "C2/m", "property": "Mössbauer parameters", "of": {"nucleus": "193Ir"}, "method": {"name": "r²SCAN", "program": "dft", "known_error": "These runs use's own PAW data, which differ from the ground state's."}, "notes": ["Spin–orbit coupling is left out, which can move the gradients at and beside Ir. In our tests it moved some heavy elements' by next to nothing, and Bi's in Bi₂Se₃ by over half."], "structure": {"cell": {"a": 13.643, "b": 3.865, "c": 5.28, "beta": 101.6}, "sites": [["Ir", "2a", 0, 0, 0], ["Ir", "4i", 0.1906, 0, 0.61], ["Zn", "2c", 0, 0, 0.5], ["Zn", "4i", 0.2037, 0, 0.1162], ["Zn", "4i", 0.3925, 0, 0.696], ["Zn", "4i", 0.4021, 0, 0.1925]], "relaxed_in": "r²SCAN", "starting_structure": "a calculated one from the Alexandria database"}, "values": {"sites": {"Ir1": {"isomer_shift_mm_per_s": -1.17, "quadrupole_splitting_mm_per_s": 0.97, "Vzz_1e21_V_per_m2": 6.14, "asymmetry": 0.41, "Vzz_axis": "at 14° to its shortest bond (to Zn)"}, "Ir2": {"isomer_shift_mm_per_s": -0.88, "quadrupole_splitting_mm_per_s": 1.52, "Vzz_1e21_V_per_m2": 9.86, "asymmetry": 0.01, "Vzz_axis": "at 51° to its shortest bond (to Zn)"}}, "mean_isomer_shift_mm_per_s": -0.98}, "ground_state": {"method": "r²SCAN", "program": "dft", "energy_above_hull_meV_per_atom": 50, "magnetic_order": "none"}, "notes_on_the_results": {"notes": ["The parameters are for atoms at rest. Velocities are for the γ ray of 73 keV. The splitting has the sign of eQVzz, for the ground level's tabulated quadrupole moment Q of +751 mb (Stone, IAEA, INDC(NDS)-0833, 2021). A site's number counts its element's sites in the structure's order.", "By Löwdin's projections in the DFT code, Ir1's d orbitals hold 8.64 electrons, and dxy + dx²−y² − (dxz + dyz)/2 − dz² is +0.06, with z along the axis of Vzz; Ir2's d orbitals hold 8.60 electrons, and dxy + dx²−y² − (dxz + dyz)/2 − dz² is +0.01, with z along the axis of Vzz. These counts move charge from anions to cations, so they compare only between sites with like neighbours, and to about 0.03 electron. A positive imbalance makes Vzz more positive, but uneven p orbitals, which aren't counted, often outweigh it.", "The isomer shift is against Ir metal, from the density at the nucleus by a straight line that is fitted to the measured shifts of 7 sites. So few sites make the known error itself unsure, and five of them are complex ions, which we calculated in salts of our own choice."]}, "run_times": {"this_property": ["r²SCAN single point with electric field gradients (10 atoms, 3,240 k-points): 66 s on 16 vCPUs (Intel Xeon).", "r²SCAN single point with electric field gradients on a coarser k-mesh as a check (10 atoms, 1,500 k-points): 78 s on 4 vCPUs (Intel Xeon).", "r²SCAN single point (10 atoms, 756 k-points): 18 s on 16 vCPUs (AMD EPYC).", "Together these used 28 vCPU-minutes."]}}